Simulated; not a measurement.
{"property": "binding of a point defect to a dislocation", "host": "Si", "host_structure": "diamond-cubic", "dislocation": "90° Shockley partial", "burgers_vector": "1/6⟨112⟩, 2.22 Å long", "line": "⟨110⟩", "glide_plane": "{111}", "form": "glide set, with the single-period reconstruction, which in r²SCAN lies 0.06 eV/Å above the lowest form found", "defect": "As in place of Si", "series": ["Substitutes for Si, and its vacancy, at the 90° Shockley partial (single period) in Si, by defect", "As in place of Si at the dislocations of Si, by dislocation", "Substitutional As at the 90° Shockley partial (single period) in diamond-cubic elements, by host"], "definition": "The defect's energy in the perfect crystal less that at its best place found at the core, each over the same cell without it, so that a positive value means attraction. The defect is defined by the atoms added and removed, and may take any shape. The main value has the Fermi level at the middle of each method's own gap, and on each side the charge that HSE06 makes stable there, among those found. The cores' own bands keep their filling.", "cell": "A periodic cell of 576 atoms, 15.4 Å long along the line, has two straight dislocations of opposite sign, joined by a ribbon of intrinsic stacking fault. Each lies 19 Å from the nearest other, and the cell was strained to cancel its mean stress, except along the line. One dislocation takes the defect.", "method": "Plane-wave PAW DFT in our DFT code, at 0 K, with no vibrations or spin–orbit coupling. Every run has a cutoff of 330 eV (the middle of its fade, and below the program's default for many elements) and Gaussian smearing of 0.01 eV. r²SCAN relaxed the structures, at its own lattice. The values in HSE06 and a dielectric-dependent r²SCAN hybrid (8.5% exact exchange, which is 1/ε∞ in r²SCAN) are single points on those. Each supercell's energy follows our DFT code's search for lower electronic states, magnetic ones included. The reference is a perfect supercell of 576 atoms with the same length along the line. Forces are under 0.02 eV/Å, at the k-point (¼, ¼, ¼). Charged cells have Kumagai and Oba's correction, with r²SCAN's static permittivity (a mean of 11.7), and the two cells are aligned by the potential at the atoms farthest from the cores. A charge counts only where our own test finds its carriers bound to the defect, and not spread through the cell or along a core. A carrier that only a hybrid's own relaxation would trap is missed.", "search": "At the core the learned potential PET-MAD made 64 relaxations, from unlike sites and from random leaps. At each charge of the main search another learned potential relaxed 44 starts. DFT relaxed 17 structures: the lowest of those and some sites picked for their strain or bonding, and at other charges its own lowest and some with a bond opened. The perfect crystal was searched likewise, with 3 in DFT.", "known_errors": "This kind of calculation missed its small check against measurements. In Si, r²SCAN binds neutral O 44% and neutral B 90% more strongly than measured, and neutral Au 53% more weakly, though measurements average over sites. A weaker check of sites, mostly against images of nitride alloys, passed with 9 of 10: in eight cases in GaN, AlN and diamond (four from one experiment) r²SCAN puts the solute on the observed side of the core, as its size alone would, and in GaN it picks the dislocation that gathers more Al, but not the one that gathers more Mg. Binding energies in other hosts, and the charge levels, are unchecked. In 15 repeats, a cell with 1.8 times the atoms changed r²SCAN's binding by 0.025 eV (3%) on average, and by up to 0.08 eV (20%) for a charged dopant in GaAs. In 5, a longer line changed it by 0.016 eV (1%) on average. In 29 random cases, two searches from different seeds, one twice as wide and neither with exchanges of atoms, gave main values within 0.05 eV in 25. For a vacancy and an interstitial in SiC they differed by 0.6 and 0.7 eV (19 and 66%). In 6 cases the energy at some charge differed by over 0.1 eV, so the other charges and the levels are less sure. On 67 bindings in 14 semiconductors, r²SCAN in VASP differed by 0.024 eV (2%) on average, and at most by 0.18 eV (43%), for Cu in InP. That leaves out five in which VASP ended in another spin state, and those in which it gave no value. In 58 tests of r²SCAN, PBEsol and RPBE on small cells, these settings gave forces within 0.5% of those at 600 eV with the default cores.", "charge": {"at_the_core": 1, "in_the_perfect_crystal": 1}, "binding_energy_eV": {"r²SCAN": 0.15, "HSE06": 0.15, "dielectric-dependent r²SCAN hybrid": 0.15}, "agreement": "All find attraction. They span 0.00 eV, or 0% of their mean size.", "by_charge": {"+1": {"r²SCAN at the core": "4 Si at 2.36–2.42 Å, 0.0 μB", "r²SCAN in the perfect crystal": "4 Si at 2.42 Å, 0.0 μB", "binding_eV": {"r²SCAN": 0.15, "HSE06": 0.15}}, "0": {"r²SCAN at the core": "4 Si at 2.37–2.67 Å, 1.0 μB", "r²SCAN in the perfect crystal": "leaves electrons in a band"}, "−1": {"r²SCAN at the core": "4 Si at 2.38–2.79 Å, 0.0 μB", "r²SCAN in the perfect crystal": "leaves electrons in a band"}, "−3": {"r²SCAN at the core": "leaves electrons in a band", "r²SCAN in the perfect crystal": "not calculated"}}, "charge_levels": {"about": "Transitions between the charges that count, in eV above the perfect crystal's valence edge, so with no shallow, hydrogen-like ones. HSE06 has only the charges that r²SCAN makes stable in or near its gap, at the core or in the crystal. The core's are given only within the window in which the clean core stays neutral, as judged by the clean array's bands and by opening a bond to trap two carriers.", "r²SCAN": {"crystal's_gap": 0.77, "in_the_perfect_crystal": "none found", "window": [0.08, 0.59], "at_the_core": {"+1/0": 0.37}, "binding_eV_with_the_Fermi_level_at_the_window's_ends": [0.15, 0.39]}, "HSE06": {"crystal's_gap": 1.15, "in_the_perfect_crystal": "none found", "window": [0.1, 0.98], "at_the_core": {"+1/0": 0.7, "0/−1": 0.85}, "binding_eV_with_the_Fermi_level_at_the_window's_ends": [0.15, 0.56]}}, "by_place": {"about": "r²SCAN's binding at each unlike place that it relaxed, with the charge +1 there and in the perfect crystal.", "columns": ["x from the core's middle (Å)", "y", "the clean site's volume (% over the crystal's)", "nearest atoms", "binding (eV)"], "rows": [[-0.4, -3.7, -6.1, "4 Si at 2.36–2.42 Å", 0.15], [1.7, -2.8, -3.6, "4 Si at 2.36–2.42 Å", 0.12], [-1.4, -2.8, -3.9, "4 Si at 2.37–2.42 Å", 0.12], [-1.0, -0.6, 0.0, "4 Si at 2.37–2.54 Å", 0.08], [1.2, -0.5, -1.2, "4 Si at 2.37–2.54 Å", 0.07], [-8.3, 9.9, 0.0, "4 Si at 2.42–2.43 Å", 0.0, "between the dislocations"], [-2.1, 0.4, 1.1, "4 Si at 2.37–2.52 Å", -0.01], [0.6, 3.5, 6.3, "4 Si at 2.43–2.54 Å", -0.09]]}, "structures_in_r²SCAN": {"about": "Of the main states. Atoms are given in Å from the guest, with z along the line, and at the core y normal to {111}. The crystal's nearest neighbours are 2.36 Å apart. A Löwdin charge depends on its basis, and suits only a comparison of the two places.", "clean_core": {"period_ang": 3.85, "in_7.70_ang_of_line": {"rings_of_3_4_5_or_7_atoms": {"5": 2, "7": 6}, "atoms_without_their_four_usual_neighbours": {}}, "shortest_and_longest_bonds_ang": {"Si–Si": [2.31, 2.45]}, "least_and_greatest_bond_angle_deg": [97, 134]}, "at_the_core": {"ang_from_the_core's_middle": 3.7, "side": "the extra half-plane's (compressed)", "clean_site's_Voronoi_volume_percent_over_the_crystal's": -6.1, "clean_site's_neighbours": {"Si": 4}, "electron's_potential_energy_at_the_clean_site_over_the_far_atoms'_eV": 0.29, "nearest_atoms": "4 Si at 2.36–2.42 Å", "ang_off_its_site": 0.01, "host_atoms_that_moved_over_0.3_bonds": 0, "Lowdin_charge_e": 0.06, "moment_added_to_the_cell_muB": 0.0, "charge_correction_eV": 0.07, "atoms": ["As 0.00 0.00 0.00", "Si 2.17 0.89 0.25", "Si 0.00 -2.36 0.05", "Si -1.02 0.88 1.95", "Si -1.03 0.88 -2.01", "Si -0.57 3.15 1.54", "Si 3.22 0.10 -1.70", "Si 1.69 3.16 0.65", "Si -2.24 -2.98 0.05", "Si 1.11 -3.03 -1.88", "Si -3.22 0.16 1.92", "Si -3.23 0.16 -1.92", "Si 1.11 -3.04 2.00", "Si 0.02 0.00 -3.86", "Si 0.02 0.00 3.87", "Si 3.21 0.09 2.18", "Si -0.56 3.16 -2.29"]}, "in_the_perfect_crystal": {"nearest_atoms": "4 Si at 2.42 Å", "ang_off_its_site": 0.0, "host_atoms_that_moved_over_0.3_bonds": 0, "Lowdin_charge_e": 0.04, "moment_added_to_the_cell_muB": 0.0, "charge_correction_eV": 0.07, "atoms": ["As 0.00 0.00 0.00", "Si 0.00 2.42 0.00", "Si -2.29 -0.81 0.00", "Si 1.14 -0.81 1.98", "Si 1.14 -0.81 -1.98", "Si 3.35 0.01 -1.92", "Si 1.11 -3.16 -1.92", "Si 1.11 -3.16 1.92", "Si 3.35 0.01 1.92", "Si -3.34 0.01 1.94", "Si -2.22 -3.16 0.00", "Si -3.34 0.01 -1.94", "Si 2.24 3.15 0.00", "Si -1.12 3.15 1.94", "Si -0.01 0.01 -3.86", "Si -1.12 3.15 -1.94", "Si -0.01 0.01 3.86"]}}, "run_times": ["r²SCAN relaxation of the host alone in the dipole's cell, with a search for lower electronic states, in our DFT code (576 atoms): 340 s on 32 vCPUs (AMD EPYC).", "a search of a defect's sites and shapes, with the learned potential PET-MAD, 2 runs (576 atoms): 204 to 247 s each on 16 vCPUs (AMD EPYC, Intel Xeon).", "r²SCAN relaxation of the defect in the dipole's cell, with a search for lower electronic states, in our DFT code, 17 runs (576 atoms): 27 to 108 s each on one H100.", "relaxations with a learned potential, and not DFT, 7 runs (576 atoms): 4 to 10 s each on one shared H100.", "HSE06 single point of the defect in the dipole's cell, with a search for lower electronic states, in our DFT code, 3 runs (576 atoms): 53 to 54 s each on one H100.", "HSE06 single point of the host alone in the dipole's cell, with a search for lower electronic states, in our DFT code (576 atoms): 47 s on one H200.", "r²SCAN relaxation of carriers that the clean core traps, in the dipole's cell, with a search for lower electronic states, in our DFT code, 2 runs (576 atoms): 328 to 1,663 s each on 32 vCPUs (AMD EPYC).", "dielectric-dependent r²SCAN hybrid single point of the defect in the dipole's cell, with a search for lower electronic states, in our DFT code (576 atoms): 67 s on one H100.", "dielectric-dependent r²SCAN hybrid single point of the host alone in the dipole's cell, with a search for lower electronic states, in our DFT code (576 atoms): 59 s on one H200.", "r²SCAN relaxation of the host alone in the perfect supercell, with a search for lower electronic states, in our DFT code (576 atoms): 321 s on 32 vCPUs (AMD EPYC).", "r²SCAN relaxation of the defect in the perfect supercell, with a search for lower electronic states, in our DFT code, 3 runs (576 atoms): 337 to 852 s each on 32 vCPUs (AMD EPYC).", "HSE06 single point of the defect in the perfect supercell, with a search for lower electronic states, in our DFT code (576 atoms): 52 s on one H200.", "HSE06 single point of the host alone in the perfect supercell, with a search for lower electronic states, in our DFT code (576 atoms): 47 s on one H100.", "dielectric-dependent r²SCAN hybrid single point of the defect in the perfect supercell, with a search for lower electronic states, in our DFT code (576 atoms): 69 s on one H200.", "dielectric-dependent r²SCAN hybrid single point of the host alone in the perfect supercell, with a search for lower electronic states, in our DFT code (576 atoms): 56 s on one H200."]}